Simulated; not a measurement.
{"formula": "BaZn2(PO4)2", "space_group": "P2_1/c", "property": "point defect", "of": {"defect": "interstitial O"}, "method": {"name": "r²SCAN supercell at one k-point, searched from several starting structures in PBEsol, relaxed in VASP, given its energies by single points in our DFT code, corrected for its size, and set against HSE06's band edges", "program": "VASP 6.6.1 for the supercells' structures, with our DFT code for their energies, our DFT code for the band edges and the permittivity, and pydefect 0.10.1 for the correction", "known_error": "This sort of defect wasn't checked systematically, but donors' levels deeper than 0.1 eV were 0.4 eV from measured ones on average, and anion vacancies' 0.6 eV; formation energies were 0.5 eV off for Schottky and Frenkel pairs, nearly all in halides, and a like calculation of neutral oxygen vacancies was 0.8 eV off. All those tests but the oxygen vacancies' had VASP's energies for the supercells, and not our DFT code's. The cells weren't relaxed again in our DFT code, which would usually change the energies only slightly. A capture's relaxation and emission peak are more sensitive to that."}, "notes": ["Charges from +2 to −2 were calculated, in a supercell of 104 atoms whose images lie 12.4 Å apart. There, at one mean-value k-point, away from Γ, VASP relaxed 17 defect structures with PBEsol, and then, with r²SCAN, the best at each charge that the defect held. A relaxation stops, often at its first step in the second functional, once it is predicted to gain under 4 meV more in the first or 8 meV in the second, and that gain is counted. One that runs out of steps may have up to 50 meV left. The size correction (after Kumagai and Oba) uses a static permittivity of 6.7 to 7.2 by axis.", "The remaining notes are on the crystal's structure and ground state.", "The gap in r²SCAN is typically 20 to 30% too narrow, by our tests."], "structure": {"cell": {"a": 8.594, "b": 9.773, "c": 9.141, "beta": 91.41}, "sites": [["Ba", "4e", 0.2466, 0.0843, 0.1041], ["Zn", "4e", 0.085, 0.6814, 0.0586], ["Zn", "4e", 0.4271, 0.0745, 0.7102], ["P", "4e", 0.0578, 0.0888, 0.742], ["P", "4e", 0.4528, 0.7029, 0.0734], ["O", "4e", 0.0058, 0.0513, 0.3076], ["O", "4e", 0.045, 0.6328, 0.6294], ["O", "4e", 0.0521, 0.1921, 0.6159], ["O", "4e", 0.226, 0.0799, 0.8042], ["O", "4e", 0.297, 0.6528, 0.0096], ["O", "4e", 0.4216, 0.1933, 0.5443], ["O", "4e", 0.4446, 0.6462, 0.6237], ["O", "4e", 0.4947, 0.1111, 0.2962]], "relaxed_in": "r²SCAN", "starting_structure": "a measured one from the Crystallography Open Database"}, "values": {"host_band_gap_eV": 6.11, "stable_charges": [1, 0, -1, -2], "transition_levels": [{"charges": "+1/0", "above_valence_band_eV": 1.19, "below_conduction_band_eV": 4.92}, {"charges": "0/-1", "above_valence_band_eV": 3.03, "below_conduction_band_eV": 3.09}, {"charges": "-1/-2", "above_valence_band_eV": 3.36, "below_conduction_band_eV": 2.75}], "formation_energy_with_fermi_level_at_valence_band_top_eV": {"+2": 1.83, "+1": 1.64, "0": 2.83, "-1": 5.86, "-2": 9.22}, "formation_energy_with_fermi_level_in_mid_gap_eV": 2.8, "growth_for_these_energies": {"favours_the_defect": "most", "chemical_potentials_from_elements_at_0_K_eV": {"O": -1.1}, "in_equilibrium_with": ["O₂ gas at 1000 K and 1 bar"]}, "opposite_growth": {"chemical_potentials_from_elements_at_0_K_eV": {"O": -3.38}, "in_equilibrium_with": ["solid Zn₃P₂ from the Materials Project", "solid Ba₃(PO₄)₂ from the Materials Project"], "adds_to_formation_energy_eV": 2.28}, "unpaired_electrons": {"+1": 1, "0": 0, "-1": 1, "-2": 0}, "capture_of_a_carrier": {"charge_before": 0, "captures": "electron", "zero_phonon_line_eV": 3.09, "relaxation_energy_eV": null, "mean_phonon_energy_meV": null, "huang_rhys_factor": null, "classical_barrier_to_nonradiative_capture_eV": null, "emission_peak_if_radiative_eV": null, "emission_width_at_300_K_eV": null}}, "ground_state": {"method": "r²SCAN", "program": "our DFT code", "energy_above_hull_meV_per_atom": 0, "magnetic_order": "none"}, "notes_on_the_results": {"notes": ["Aligned by the mean electrostatic potential, HSE06's valence-band top lies 0.90 eV below r²SCAN's, and its conduction-band bottom 0.41 eV above r²SCAN's, whose gap is 4.81 eV with the supercell's settings. Unless it is said below, a deep level stays put while those edges move, so its depth changes by that edge's shift.", "The formation energies and levels are from single points in our DFT code with r²SCAN, at the same k-point, on the structures that VASP relaxed: the perfect cell's and the defect's at charges of +2, +1, 0, −1 and −2. The elements' energies are our DFT code's too, as the chemical potentials are. The structures, the spins, the orbitals that decide which states count and the relaxation that follows a capture are VASP's. So are r²SCAN's own gap and band edges above.", "At a charge of −2, it has 3 Zn at 1.96 to 2.12 Å and 1 Ba at 2.82 Å, and 2 Zn atoms have moved 1.1 to 1.2 Å towards it. At a charge of −1, with one unpaired electron and 83% of the atoms' spin on one O, it has 1 Zn at 2.05 Å, 2 O at 2.31 to 2.50 Å and 2 Ba at 2.58 Å. At a charge of 0, it has 1 O at 1.48 Å and 1 P at 1.61 Å, and one O atom has moved 0.8 Å away from it. At a charge of +1, with one unpaired electron and 79% of the atoms' spin on two O, it has 1 O at 1.34 Å.", "At a charge of +2 it or the atoms near it can rearrange, but the best such structure that was found misses being stable by 0.20 eV where it comes nearest: it has 1 O at 1.38 Å.", "From its element at 0 K, whatever else that would form, it costs 1.10 eV less.", "At a charge of 0 the defect can capture an electron from the conduction-band bottom, which frees 3.09 eV. The energy that the atoms then give to phonons is uncertain, since before they move the captured carrier may lie partly in a band, so it isn't given, and nor is what follows from it. Any error in HSE06's gap passes into these energies.", "O₂ is taken as no richer than at 1000 K and 1 bar, and all else is at 0 K. With the Fermi level less than 1.50 eV below the conduction-band bottom its energy is below zero, so it would form until it had pushed the Fermi level back.", "Each charge's spin was chosen at a k-point that splits degenerate levels, and in PBEsol unless another came close there, so a higher one may be the true one. Only its likeliest places were calculated, so a lower one may have been missed. Only the nearest neighbours are listed, so longer bonds may be left out. HSE06 often makes so wide a gap too narrow, by a few tenths of an eV or, in the widest, by over 2 eV, so levels may lie further from one edge or both than is given, and one just inside the true gap may be missed. The edges' error also passes into the formation energies of charged states, and of those with a shallow or localised carrier."]}, "run_times": {"this_property": ["Our DFT code, r²SCAN single point (52 atoms, 16 k-points): 14 s on 16 vCPUs (AMD EPYC).", "Our DFT code, r²SCAN single point, 6 runs (1 k-point): from 62 s (105 atoms, charged cell) to 3.8 min (105 atoms, spin-polarised, charged cell) on 4 vCPUs (Intel Xeon), summing to 14 min.", "Our DFT code, HSE06 single point (52 atoms, 8 k-points): 2.9 min on 32 vCPUs (AMD EPYC).", "Our DFT code, r²SCAN single point with band energies (52 atoms, 36 k-points, bands at 4 k-points): 22 s on 16 vCPUs (AMD EPYC).", "Our DFT code, r²SCAN DFPT Γ-point phonons, permittivity and Born charges with their ground state (52 atoms, 16 k-points, further k-points of its own for the field's response): 4.6 min on 16 vCPUs (AMD EPYC).", "pydefect, finite-size charge corrections, 18 runs: 2 to 3 s each on 4 vCPUs (AMD EPYC), summing to 39 s.", "Its runs, timed or not, include those on the perfect crystal, and any on an element, but not those behind its hull of competing phases."]}}